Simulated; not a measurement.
{"reaction": "P(OiPr)3 → P(OiPr)2 + OiPr", "what": "Loss of OiPr from triisopropoxyphosphine as a radical, in the gas", "ligands": {"OiPr": "isopropoxo"}, "about": "Each species is calculated as one uncharged molecule in vacuum, in its lowest form found, whatever its form in a real solid, liquid or vapour. Molecules are chosen to fill series, and some have never been made.", "series": ["Loss of OiPr from M(OiPr)3 as a radical, in the gas", "Loss of X from PX3 as a radical, in the gas", "Loss of OiPr from P(OiPr)Z2 as a radical, in the gas"], "method": {"program": "The DFT code, in Gaussian basis sets, with all electrons and scalar relativity (X2C).", "structures": "Shapes, conformers and spins were searched with the learned potential OrbMol-v2. The lowest few of each spin were then relaxed in PBE0-D3(BJ), which also gave the harmonic vibrations. That used x2c-TZVPPall on C and H, and the energies' basis on other atoms.", "energies": "Single points on those structures, each with a search for lower electronic states, in x2c-TZVPPall (quadruple zeta from K on) with added diffuse functions, and with no counterpoise correction. Open shells are unrestricted, and so is a singlet where that lowers it. Each species has the spin that is lowest in ωB97M-V, which is the main method. ωB97M(2) is a double hybrid.", "CCSD(T)": "On restricted Hartree–Fock orbitals, in x2c-TZVPPall, plus MP2's change on going to x2c-QZVPPall with added diffuse functions. Hf to Hg instead have cc-pwCVTZ-PP and cc-pwCVQZ-PP, with core potentials. The valence is correlated, with any shells just under it, and the rest is frozen. It isn't extrapolated to a complete basis.", "thermal_terms": "An ideal gas at 1 bar, of rigid rotors with PBE0-D3(BJ)'s unscaled harmonic vibrations. The entropy of modes under about 100 cm⁻¹ is damped by Grimme's formula. Only one conformer counts, so entropies and free energies of floppy molecules are rough. All the methods share these terms, and the spin–orbit shift.", "charges_and_bond_orders": "Intrinsic charges and spin populations come from the DFT code's own form of intrinsic atomic orbitals, and bond orders are Wiberg–Mayer indices in similar orbitals.", "spin_orbit_coupling": "Only degenerate radicals' first-order lowering is counted, from their PBE0 orbitals, or for a free atom from the DFT code's built-in PBE atom."}, "check_against_measurements": "This reaction counts as unchecked, as the check had too few cases like it. On 36 measured main-group bond enthalpies (nearly all to H, halogens or alkyls, and none of them to Ga or In), ωB97M-V is off by a mean of 10 kJ/mol (3.1%), and passes the marks that were set beforehand.", "check_of_the_search": "Of 139 random reactions that were searched again, with 2.5 times the effort and other random starts, 0 of 263 species and 2 of 32 saddles came out over 4 kJ/mol lower. The largest fall in a barrier was 41 kJ/mol (13%). The reaction enthalpies moved by a mean of 0.1 kJ/mol (0.04%). That leaves out 1 whose repeat hadn't ended.", "products_less_reactants": {"enthalpy_at_298_K_kJ_per_mol": {"ωB97M-V": 395.5, "PBE0-D3(BJ)": 370.9, "r²SCAN-D4": 364.0, "ωB97M(2)": 399.0, "CCSD(T)": 399.7}, "agreement": "The 5 values agree on its sign. They span 36 kJ/mol, or 9% of ωB97M-V's.", "its_parts_kJ_per_mol": {"ωB97M-V electronic energy": 408.9, "spin–orbit shift": 0.0, "PBE0-D3(BJ) zero-point energy": -15.5, "heating to 298 K": 2.1}, "PBE0-D3(BJ)_entropy_at_298_K_J_per_mol_K": 206, "ωB97M-V_Gibbs_energy_at_1_bar_kJ_per_mol": {"298 K": 334, "500 K": 290, "700 K": 246}, "D3(BJ)_dispersion's_part_of_PBE0's_value_kJ_per_mol": 15.8}, "the_broken_bond_in_PBE0-D3(BJ)": {"ligand": "OiPr", "distances_Å": {"P–O": 1.643}, "bond_order": 0.79, "relaxed_force_constant_N_per_m": 383, "ligand's_intrinsic_charge_e": -0.43, "ligand's_Bader_charge_e": -0.77, "electronic_energy_to_part_the_unrelaxed_fragments_kJ_per_mol": 394, "their_relaxation_afterwards_kJ_per_mol": {"the rest": -3, "the ligand": -7}}, "ceilings_on_the_rate": {"method": "A rough ceiling, as no path was searched: the equilibrium constant, times the rate at which the two products would rejoin if every collision of hard spheres 5 Å across did so, and at most kT/h. A barrier to rejoining, a change of spin or the need to line up makes the real rate lower, perhaps by powers of ten. It's the forward rate alone, in the high-pressure limit, so a small molecule at a reactor's pressure can be far slower, and a surface far faster. The rates aren't checked against measurements, and an error of 10 kJ/mol changes one 8-fold at 300 °C. The methods share their entropies, whose error can be tenfold too, and isn't in the spread.", "200 °C": {"log10_of_the_rate_per_s": {"ωB97M-V": -22.9, "PBE0-D3(BJ)": -20.2, "r²SCAN-D4": -19.4, "ωB97M(2)": -23.3, "CCSD(T)": -23.4}, "spread_across_methods_in_powers_of_ten": 3.9, "in_ωB97M-V": {"set_by": "the products' parting", "ΔH_kJ_per_mol": 395, "log10_of_the_prefactor_of_exp(−ΔH/RT)_per_s": 20.7}}, "300 °C": {"log10_of_the_rate_per_s": {"ωB97M-V": -15.3, "PBE0-D3(BJ)": -13.0, "r²SCAN-D4": -12.4, "ωB97M(2)": -15.6, "CCSD(T)": -15.6}, "spread_across_methods_in_powers_of_ten": 3.3, "in_ωB97M-V": {"set_by": "the products' parting", "ΔH_kJ_per_mol": 394, "log10_of_the_prefactor_of_exp(−ΔH/RT)_per_s": 20.6}}, "400 °C": {"log10_of_the_rate_per_s": {"ωB97M-V": -9.9, "PBE0-D3(BJ)": -8.0, "r²SCAN-D4": -7.4, "ωB97M(2)": -10.1, "CCSD(T)": -10.2}, "spread_across_methods_in_powers_of_ten": 2.8, "in_ωB97M-V": {"set_by": "the products' parting", "ΔH_kJ_per_mol": 393, "log10_of_the_prefactor_of_exp(−ΔH/RT)_per_s": 20.6}}}, "species": [{"species": "P(OiPr)3", "name": "triisopropoxyphosphine", "formula": "C9H21O3P", "spin": "singlet", "starts_relaxed": {"by the learned potential": 48, "by DFT, until clearly higher": 2}, "in_PBE0-D3(BJ)": {"bonds_to_the_centre": [{"ligand": "OiPr", "count": 1, "distances_Å": {"P–O": 1.606}, "bond_order": 0.88, "relaxed_force_constant_N_per_m": 458, "ligand's_intrinsic_charge_e": -0.39}, {"ligand": "OiPr", "count": 1, "distances_Å": {"P–O": 1.643}, "bond_order": 0.79, "relaxed_force_constant_N_per_m": 383, "ligand's_intrinsic_charge_e": -0.43}, {"ligand": "OiPr", "count": 1, "distances_Å": {"P–O": 1.63}, "bond_order": 0.8, "relaxed_force_constant_N_per_m": 420, "ligand's_intrinsic_charge_e": -0.41}], "angles_degrees": {"O–P–O": [97, 98, 104]}, "centre's_charge_e": {"intrinsic": 1.23, "Bader": 2.3}, "dipole_moment_D": 1.73, "highest_filled_level_eV": -6.75, "orbital_gap_eV": 6.57, "zero_point_energy_kJ_per_mol": 782.0, "entropy_at_298_K_J_per_mol_K": 549, "strongest_harmonic_infrared_bands_[cm⁻¹,km/mol]": [[760, 114], [1002, 704], [1410, 96], [3052, 104], [3134, 183]], "atoms_Å": "P 0.000 0.000 0.000; C -3.381 0.044 -1.178; C -2.445 -0.968 -0.559; C -3.169 -2.022 0.245; O -1.546 -0.278 0.335; H -3.958 0.549 -0.400; H -2.819 0.791 -1.737; H -4.078 -0.451 -1.857; H -1.851 -1.447 -1.342; H -2.465 -2.741 0.666; H -3.876 -2.561 -0.388; H -3.722 -1.559 1.064; C 0.523 -3.145 1.345; C 1.385 -2.174 0.567; C 2.510 -2.856 -0.177; O 0.588 -1.481 -0.399; H 1.126 -3.693 2.072; H 0.062 -3.866 0.666; H -0.267 -2.619 1.881; H 1.805 -1.434 1.261; H 2.107 -3.574 -0.894; H 3.161 -3.390 0.518; H 3.111 -2.126 -0.722; C 1.236 -0.084 -3.340; C 0.998 0.923 -2.236; C 0.818 2.333 -2.750; O -0.188 0.559 -1.520; H 1.340 -1.085 -2.923; H 0.394 -0.082 -4.034; H 2.143 0.165 -3.896; H 1.850 0.902 -1.542; H 1.701 2.655 -3.307; H -0.046 2.381 -3.416; H 0.655 3.027 -1.925"}}, {"species": "P(OiPr)2", "name": "diisopropoxophosphorus", "formula": "C6H14O2P", "spin": "doublet", "⟨S²⟩_in_ωB97M-V": 0.753, "starts_relaxed": {"by the learned potential": 32, "by DFT, until clearly higher": 3}, "in_PBE0-D3(BJ)": {"bonds_to_the_centre": [{"ligand": "OiPr", "count": 2, "distances_Å": {"P–O": 1.629}, "bond_order": 0.92, "relaxed_force_constant_N_per_m": 420, "ligand's_intrinsic_charge_e": -0.38}], "angles_degrees": {"O–P–O": [104]}, "centre's_charge_e": {"intrinsic": 0.76, "Bader": 1.52}, "centre's_intrinsic_spin_population": 0.84, "dipole_moment_D": 2.41, "highest_filled_level_eV": -5.16, "orbital_gap_eV": 3.55, "zero_point_energy_kJ_per_mol": 518.5, "entropy_at_298_K_J_per_mol_K": 456, "strongest_harmonic_infrared_bands_[cm⁻¹,km/mol]": [[885, 118], [968, 269], [1004, 170], [1140, 67], [3136, 135]], "atoms_Å": "P 0.000 0.000 0.000; C 2.538 2.275 -1.884; C 1.171 2.064 -1.279; C 0.668 3.273 -0.522; O 1.273 0.943 -0.380; H 3.266 2.502 -1.102; H 2.871 1.381 -2.413; H 2.517 3.107 -2.589; H 0.458 1.804 -2.068; H -0.307 3.071 -0.077; H 0.568 4.128 -1.193; H 1.366 3.536 0.275; C 0.359 -2.687 -2.021; C 0.309 -1.220 -2.384; C -0.257 -0.973 -3.762; O -0.534 -0.521 -1.448; H 1.009 -3.228 -2.711; H -0.641 -3.122 -2.071; H 0.746 -2.821 -1.009; H 1.315 -0.792 -2.320; H -1.274 -1.365 -3.828; H 0.355 -1.468 -4.518; H -0.285 0.094 -3.985"}}, {"species": "OiPr", "name": "isopropoxyl radical", "formula": "C3H7O", "smiles": "CC(C)[O]", "spin": "doublet", "⟨S²⟩_in_ωB97M-V": 0.754}], "run_times": ["search over shapes, conformers and spins, with the learned potential OrbMol-v2, 3 runs (11 to 34 atoms): 14 to 154 s each on 4 vCPUs (AMD EPYC).", "PBE0-D3(BJ) relaxations and vibrations, in the DFT code (34 atoms): 275 s on 16 vCPUs (AMD EPYC).", "single points in four functionals, with PBE0's charges and bond orders, in the DFT code (34 atoms): 169 s on 16 vCPUs (AMD EPYC).", "PBE0-D3(BJ) relaxations and vibrations, in the DFT code (23 atoms): 301 s on 8 vCPUs (AMD EPYC).", "single points in four functionals, with PBE0's charges and bond orders, in the DFT code (23 atoms): 98 s on 8 vCPUs (AMD EPYC).", "PBE0-D3(BJ) relaxations and vibrations, in the DFT code (11 atoms): 35 s on 4 vCPUs (AMD EPYC).", "single points in four functionals, with PBE0's charges and bond orders, in the DFT code (11 atoms): 49 s on 4 vCPUs (AMD EPYC).", "CCSD(T) in a triple-zeta basis, and MP2 in a quadruple-zeta one, in the DFT code, 2 runs (23 to 34 atoms): 47 to 49 s each on one H200.", "CCSD(T) in a triple-zeta basis, and MP2 in a quadruple-zeta one, in the DFT code (11 atoms): 95 s on 8 vCPUs (AMD EPYC).", "PBE0-D3(BJ) single points of the two unrelaxed fragments, in the DFT code (23 atoms): 12 s on 8 vCPUs (AMD EPYC)."]}